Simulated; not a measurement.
{"formula": "Y6IrI10", "space_group": "P-1", "property": "surface energy and band edges", "of": {"face": "(0 0 1)", "termination": "I, with I at 0.99 Å and I at 1.70 Å beneath it as cut"}, "method": {"name": "r²SCAN+rVV10 on a slab, with HSE06 for the band edges that are marked so", "program": "dft", "known_error": "Magnets with a gap are untested, and on ten faces of other crystals ionisation energies were on average 0.8 eV too low in r²SCAN and 0.4 eV off in HSE06, and up to 1.7 and 1.1 too low."}, "notes": ["The slab was started in the crystal's magnetic order, and no other was tried at the face.", "The cut breaks 2.9 Y–I (3.24 Å) bonds per nm², for the two new faces together.", "The slab's atoms weren't shaken in DFT, so any distortion that orders the orbitals at the face may have been missed. In our tests with a U on six faces whose ions have a choice of orbitals, shaking lowered two surface energies, by 12 and 23%.", "The slab is bare and stoichiometric. A learned potential (PET-OMat) chose its cut and starting positions, from which r²SCAN+rVV10 relaxed it, with its middle held. A reconstruction may have been missed.", "The values leave out spin–orbit coupling.", "The remaining notes are on the crystal's structure and ground state.", "r²SCAN+rVV10 can choose the wrong magnetic order, or give one to a crystal that really has none."], "caution": "The crystal's structure or ground state is in some doubt; see the notes after the results.", "values": {"surface_energy_J_per_m2": 0.19, "ionisation_energy_eV": 4.11, "electron_affinity_eV": 3.91, "ionisation_energy_hse06_eV": 4.29, "electron_affinity_hse06_eV": 3.74, "gap_at_face_eV": 0.2, "tensile_surface_stress_averaged_over_directions_N_per_m": 0.0, "outer_atoms_move_out_from_slab_middle_A": {"I": -0.03}}, "structure": {"cell": {"a": 7.621, "b": 9.524, "c": 9.621, "alpha": 107.77, "beta": 97.2, "gamma": 105.14}, "sites": [["Y", "2i", 0.0294, 0.7171, 0.9163], ["Y", "2i", 0.115, 0.0403, 0.7532], ["Y", "2i", 0.3583, 0.1288, 0.1693], ["Ir", "1a", 0, 0, 0], ["I", "2i", 0.0876, 0.3736, 0.8162], ["I", "2i", 0.209, 0.7316, 0.6428], ["I", "2i", 0.2705, 0.0919, 0.468], ["I", "2i", 0.3615, 0.4615, 0.2771], ["I", "2i", 0.451, 0.8102, 0.0932]], "relaxed_in": "r²SCAN+rVV10", "starting_structure": "a calculated one from the Materials Project", "slab": {"atoms": 51, "thickness_A": 26.8, "surface_cell": {"a": 7.62, "b": 9.52, "gamma": 105.1}}}, "ground_state": {"method": "r²SCAN+rVV10", "program": "dft", "energy_above_hull_meV_per_atom": 0, "magnetic_order": "ferromagnetic", "kind_of_order_is_decided_in_this_method": false}, "notes_on_the_results": {"notes": ["The band edges in HSE06 rest on its gap for the crystal, of 0.55 eV. In our tests on eight semiconductors of Ru or Ir, HSE06's gaps were 0.3 eV wider than measured on average, and r²SCAN's were the nearer in six.", "The remaining notes are on the crystal's structure and ground state.", "The magnetic order is undecided, since a rougher run with opposed spins, which are slight within the atomic spheres, ended near or below parallel spins and wasn't followed up.", "In r²SCAN+rVV10, a gap as narrow as this crystal's is often half the real one, or less."]}, "run_times": {"this_property": ["The learned potential PET-OMat, first guess at the structure, which DFT may not use (17 atoms): 10 s on 4 vCPUs (Intel Xeon).", "The learned potential PET-OMat, screening and relaxations of candidate slabs, 3 runs (at most 96 atoms): from 39 s (1 face) to 4.7 min (20 faces) on 16 vCPUs (AMD EPYC), summing to 6.5 min.", "r²SCAN+rVV10 relaxation in a fixed cell, 6 runs (spin-polarised, cell with vacuum): from 75 s (34 atoms, 9 k-points, 4 steps) to 5.2 min (51 atoms, 9 k-points, 5 steps) on 16 vCPUs, summing to 17 min.", "r²SCAN+rVV10 single point, 12 runs (spin-polarised): from 26 s (17 atoms, 56 k-points) to 2.5 min (51 atoms, 12 k-points, cell with vacuum) on 16 vCPUs, summing to 16 min.", "r²SCAN+rVV10 single point with band energies, 5 runs (spin-polarised): from 14 s (17 atoms, 12 k-points, bands at 1 k-point) to 7.9 min (51 atoms, 12 k-points, bands at 17 k-points, cell with vacuum) on 16 vCPUs, summing to 19 min.", "HSE06 single point with band energies (17 atoms, 12 k-points, bands at 5 k-points, spin-polarised): 2.1 min on 32 vCPUs (Intel Xeon).", "PBEsol+U single point (17 atoms, 8 k-points, spin-polarised): 21 s on 4 vCPUs (AMD EPYC).", "HSE06 single point (17 atoms, 12 k-points, spin-polarised): 5.4 min on 32 vCPUs (AMD EPYC).", "HSE06 single point with band energies (17 atoms, 12 k-points, bands at 14 k-points, spin-polarised): 2.1 min on 32 vCPUs (AMD EPYC).", "HSE06 single point, 3 runs (34 atoms, 6 k-points, spin-polarised, cell with vacuum): 4.1 to 12 min each on 16 vCPUs (AMD EPYC), summing to 22 min.", "Together these used 26 vCPU-hours.", "These runs were for 3 cuts of its faces together."]}}